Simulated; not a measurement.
{"formula": "CaAgO2", "space_group": "Pmma", "property": "Bader charges", "method": {"name": "r²SCAN, with Bader's analysis of the density", "program": "our DFT code", "known_error": "In our tests on over 100 crystals, our DFT code's and VASP's mean charges of an element differed by 0.01 e in the median, and by about 0.3 e at most, in perchlorates, where our DFT code's match a calculation with all the electrons."}, "notes": ["Sites are numbered by element in the order of the structure's list, and are given only where an element's atoms differ by 0.05 e or more.", "A Bader charge is not an oxidation state: in a salt it's usually smaller, and in an alloy it also counts how the atoms share the space.", "Our own script averages the atoms' charges, and gives any maximum of the density on a bond between two like atoms of a non-metal or metalloid to those atoms.", "Electrons between the atoms, as in an electride, count as an atom's unless the density has a maximum there."], "caution": "The crystal's structure or ground state is in some doubt; see the notes after the results.", "values": {"mean_charges_e": {"Ag": 0.83, "Ca": 1.57, "O": -1.2}, "charges_of_unlike_sites_e": {"O1": -1.26, "O2": -1.14}, "mean_basin_volumes_Å3": {"Ag": 15.8, "Ca": 11.4, "O": 13.0}}, "structure": {"cell": {"a": 6.863, "b": 4.54, "c": 3.414}, "sites": [["Ag", "2a", 0, 0, 0], ["Ca", "2f", 0.25, 0.5, 0.4976], ["O", "2b", 0, 0.5, 0], ["O", "2e", 0.25, 0, 0.3599]], "relaxed_in": "r²SCAN", "starting_structure": "a calculated one from the Alexandria database"}, "ground_state": {"method": "r²SCAN", "program": "our DFT code", "energy_above_hull_meV_per_atom": 7, "magnetic_order": "none"}, "notes_on_the_results": {"notes": ["The remaining notes are on the crystal's structure and ground state.", "The crystal lies 7 meV per atom above another structure of this formula, one built by analogy with a form of SrAgO₂, in space group C2/m.", "By the formula's charges, there are holes on its Ag or its anions, which r²SCAN may spread too far. So the real crystal may have moments or a gap, as most other salts with such holes do in our calculations."]}, "run_times": {"this_property": ["Our DFT code, r²SCAN single point with Bader charges (8 atoms, 800 k-points): 20 s on 4 vCPUs (AMD EPYC)."]}}